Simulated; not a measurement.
{"formula": "Sm2O3", "space_group": "Ia-3", "property": "refractive index and optical absorption", "method": {"name": "r²SCAN by independent particles, moved to HSE06's gap, without excitons, local fields, phonons or spin–orbit coupling", "program": "our DFT code", "known_error": "We have no test with 4f electrons held in the core, and in our tests on 54 other crystals with direct gaps over 1.2 eV, it missed the refractive index measured below the gap by 3% on average."}, "notes": ["The 4f electrons of Sm are held in the core, so every transition from or to them is missing, and the real crystal can absorb light below these onsets.", "The remaining notes are on the crystal's structure and ground state.", "Sm is calculated as trivalent, with its 4f electrons held in the core, so their moment and levels are left out. Its PAW file is pslibrary's, regenerated with an added f projector that was set by agreement with VASP.", "Sm's empty 4f level may really lie below the conduction band, and narrow the gap.", "The gap in r²SCAN is usually too narrow, unless a real 4f level lies inside it."], "values": {"refractive_index_at_long_wavelengths": 1.93, "electronic_permittivity": 3.73, "refractive_index_at_589_nm": 1.97, "abbe_number": 39, "onset_of_direct_absorption_at_1_per_μm_eV": 5.3, "onset_above_band_gap_eV": 0.04, "onset_of_direct_absorption_at_10_per_μm_eV": 5.93, "direct_absorption_at_589_nm_per_μm": 0, "efficiency_of_an_ideal_solar_cell_0.5_μm_thick_by_direct_absorption_percent": 0.0}, "structure": {"cell": {"a": 10.933}, "sites": [["Sm", "8a", 0, 0, 0], ["Sm", "24d", 0.2814, 0, 0.25], ["O", "48e", 0.0998, 0.1408, 0.6289]], "relaxed_in": "r²SCAN", "starting_structure": "a calculated one from the Materials Project"}, "ground_state": {"method": "r²SCAN", "program": "our DFT code", "energy_above_hull_meV_per_atom": 0, "magnetic_order_without_4f_moments": "none"}, "notes_on_the_results": {"notes": ["Every transition is moved up by 0.97 eV, which makes the least direct gap 5.30 eV, as in HSE06. The band gap in HSE06 is 5.26 eV, and without phonons nothing is absorbed between the two.", "The transition across r²SCAN's least direct gap, at Γ, is allowed: its Kane energy 2|p|²/m is 2.67 eV, as a mean over polarisations. That is summed over the 3 transitions within about 0.03 eV of the lowest.", "Up to 12 eV, the mean ε₂, smoothed by 0.1 eV, has peaks of 4.7 at 8.7 eV and 5.8 at 10.4 eV.", "The onsets share the error of HSE06's gap. In our tests on crystals other than halides to which it gave 4 to 6 eV, HSE06 missed 14 measured band gaps by 0.4 eV on average, nearly always too narrow, and 28 edges of absorption by as much, either way."]}, "run_times": {"this_property": ["Our DFT code, HSE06 single point with band energies (40 atoms, 2×2×2 k-mesh, bands at 2 k-points): 3.3 min on 16 vCPUs (AMD EPYC).", "Our DFT code, r²SCAN single point with independent-particle optics (40 atoms, 3×3×3 k-mesh, 373 bands, k·p interpolation between the k-points): 2.1 min on 4 vCPUs (AMD EPYC).", "Our DFT code, r²SCAN single point with independent-particle optics (40 atoms, 3×3×3 k-mesh, 1 k-point for the optics, 154 empty bands): 37 s on 4 vCPUs (AMD EPYC).", "Together these used 63 vCPU-minutes."]}}